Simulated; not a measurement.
{"formula": "PrNiGa2", "space_group": "Cmmm", "property": "relaxed structure and formation energy", "method": {"name": "r²SCAN", "program": "our DFT code", "known_error": "On compounds of trivalent lanthanides with 4f in the core in our tests, it missed measured volumes by 1.5% and five formation enthalpies by 0.1 eV per atom on average. Its competing phases and elements may have used one too. Put on one zero, their energies agreed within 0.13 meV per atom in nine of ten, but about one magnetic run in fifty ended in another state."}, "notes": ["A learned potential took the relaxation's first steps, and DFT finished it. No distortion of lower symmetry was looked for, except any that an order of spins or orbitals brings, so the crystal may be unstable against one.", "The hull is built from a list of measured and predicted phases of these elements, in the same method. Most of those were relaxed by a learned potential and then loosely by DFT, which in a few left the potential's cell as it was.", "The states at the Fermi level are averaged over about 0.1 eV.", "A label such as Ga1 counts that element's sites, in the structure's order.", "The formation energy is relative to double hcp Pr, ferromagnetic fcc Ni and α-Ga.", "Pr is calculated as trivalent, with its 4f electrons held in the core, so their moment and levels are left out. Its PAW file is pslibrary's, regenerated with an added f projector that was set by agreement with VASP.", "Holding 4f in the core leaves false steps in formation energy from one lanthanide to the next. The energy above the hull mostly cancels these steps. A frozen 4f shell overstates the lanthanides' contraction. In our r²SCAN tests against measured cells, insulators' volumes were typically 2% too large with Pr or Nd and 1 to 2% too small with Dy to Tm, against 0.5% too large with Y, La or Lu."], "caution": "Some of these results are doubtful; see the notes after them.", "structure": {"cell": {"a": 4.2, "b": 17.452, "c": 4.185}, "sites": [["Pr", "4i", 0, 0.3581, 0], ["Ni", "4j", 0, 0.0719, 0.5], ["Ga", "2a", 0, 0, 0], ["Ga", "2c", 0.5, 0, 0.5], ["Ga", "4j", 0, 0.209, 0.5]], "relaxed_in": "r²SCAN", "before_relaxation": {"source": "a calculated one from the Materials Project", "space_group": "Cmmm", "cell": {"a": 4.195, "b": 17.446, "c": 4.183}, "sites": [["Pr", "4i", 0, 0.3582, 0], ["Ni", "4j", 0, 0.0719, 0.5], ["Ga", "2a", 0, 0, 0], ["Ga", "2c", 0.5, 0, 0.5], ["Ga", "4j", 0, 0.2093, 0.5]]}}, "values": {"formation_energy_eV_per_atom": -0.675, "energy_above_hull_meV_per_atom": 0, "band_gap_eV": 0.0, "states_at_fermi_level_per_eV_per_atom": 0.59, "unenhanced_sommerfeld_coefficient_mJ_per_K2_per_mol_of_atoms": 1.38, "density_g_per_cm3": 7.34, "volume_Å3_per_atom": 19.17, "magnetic_order_without_4f_moments": "none", "dimensions_of_bonding": 3, "is_polar": false, "nearest_neighbours_Å": {"Ni–Ga": 2.39, "Pr–Ga": 3.19}, "neighbours": {"Pr": "10 Ga at 3.19 to 3.34 Å and 4 Ni at 3.21 Å", "Ni": "5 Ga (1 at 2.39, 2 at 2.44 and 2 at 2.45 Å), 1 Ni at 2.51 Å and 4 Pr at 3.21 Å", "Ga1": "4 Ni at 2.44 Å, 4 Ga at 2.96 Å and 4 Pr at 3.25 Å", "Ga2": "4 Ni at 2.45 Å, 4 Ga at 2.96 Å and 4 Pr at 3.24 Å", "Ga3": "1 Ni at 2.39 Å, 2 Ga at 2.54 Å and 6 Pr (4 at 3.19 and 2 at 3.34 Å)"}, "lowest_mixture_of_other_formulas": [{"formula": "PrGa2", "space_group": "P6/mmm", "share_of_atoms": 0.5, "formation_energy_eV_per_atom": -0.812, "structure_is_from": "the Materials Project"}, {"formula": "PrNi3Ga2", "space_group": "P-62m", "share_of_atoms": 0.5, "formation_energy_eV_per_atom": -0.502, "structure_is_from": "the Materials Project"}], "energy_above_that_mixture_meV_per_atom": -18}, "notes_on_the_results": {"notes": ["Learned potentials relaxed some other structures of this formula and put them higher, and DFT didn't calculate them, so one may still be lower. The nearest is in space group Cmcm, and is estimated to lie about 40 meV per atom higher.", "The relaxed crystal is itself among the listed phases, one from the Materials Project, and the Materials Project or the COD lists a sample in its space group.", "No lower state came from starting with parallel or opposed spins."]}, "run_times": {"relaxation_and_ground_state": ["Our DFT code, r²SCAN single point, 9 runs (8 atoms): from 10 s (196 k-points, light settings) to 27 s (196 k-points, spin-polarised, light settings) on 4 vCPUs (AMD EPYC), summing to 2.4 min.", "Our DFT code, r²SCAN single point, 4 runs (16 atoms, spin-polarised, light settings): from 11 s (100 k-points) to 13 s (98 k-points) on 16 vCPUs (AMD EPYC), summing to 49 s.", "Our DFT code, r²SCAN relaxation (8 atoms, 280 k-points, 5 steps): 12 s on 16 vCPUs (AMD EPYC).", "Our DFT code, r²SCAN single point with band energies (8 atoms, 320 k-points, bands at 254 k-points): 11 s on 16 vCPUs (AMD EPYC).", "Together these used 29 vCPU-minutes."]}}